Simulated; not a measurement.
{"formula": "AmB4O7", "space_group": "Pmn2_1", "property": "orbital make-up of the electronic states", "method": {"name": "r²SCAN, with Löwdin's projections of the states", "program": "our DFT code", "known_error": "In our tests on 61 crystals, our DFT code and VASP agreed within 0.05 eV on a centre and 1 point on a share nine times in ten, but another choice of orbitals often changes a share by 10 to 60% of itself, and typically moves a centre by 0.1 eV, or by 0.3 for an early metal's d and 0.7 for a metal's p."}, "notes": ["Our DFT code projects the states on free atoms' orbitals, made orthogonal by Löwdin's method, and our own script averages over energy, so counts and shares are approximate.", "A shell's centre is the mean energy of the middle 80% of its filled states, over all its element's atoms, and its marks are the means around their 10% and 90% points. Its count includes its share of the bonds, so a formally empty shell has one too.", "Energies are from the valence-band top, and states are counted down to −12 eV. A shell may have gaps between its marks, so its centre is a mean and needn't be a level. Weight in a distant band can pull a mark far out, and the centre too.", "In reality the 5f states of Am are much changed by spin–orbit coupling and by correlation, which are left out, so their figures are only a rough guide.", "The shares of the highest filled and the lowest empty state are means over any states that are degenerate with them. Those within 0.3 eV can differ, since a flatter band nearby can outweigh that state.", "The rest of the states lies in shells that aren't named, such as most elements' outer s, or in no orbital, as between the atoms. Most metals' empty p shells aren't projected on, so their neighbours' counts and shares take in part of that weight.", "The d shell of Am is wide enough to take in part of the neighbours' states, so its weight in the filled states can be too high.", "The remaining notes are on the crystal's structure and ground state.", "Nearly all the compounds of Am from which the hull is built are copies of like elements' compounds, so a missing competing phase is likelier than usual.", "A partly filled 5f shell has several states in r²SCAN, and a calculation can end in one that is up to 0.1 eV per atom above the lowest, with another gap and another ranking of the magnetic orders. In our tests against measurement, r²SCAN bound trivalent americium too weakly, by about 0.8 eV for each Am atom, and tetravalent by 0.4. So it can make americium divalent where it really isn't.", "The ground state's moments on americium are the spins alone, without the orbital moments that spin–orbit coupling brings. In trivalent americium, the usual kind, the orbital moment cancels the spin, so americium may really have no moment.", "r²SCAN puts the filled 5f levels of americium too high and the empty ones too low, so the real gap may be much wider than r²SCAN's, as it was by 1.5 to 2 eV in our tests of three dioxides.", "With spin–orbit coupling a gap in r²SCAN is usually too narrow, so it needn't be nearer the real one than the gap without.", "r²SCAN can choose the wrong magnetic order, or give one to a crystal that really has none."], "caution": "Some of these results are doubtful; see the notes after them.", "structure": {"cell": {"a": 10.775, "b": 4.449, "c": 4.248}, "sites": [["Am", "2a", 0, 0.2102, 0], ["B", "4b", 0.1218, 0.6741, 0.4736], ["B", "4b", 0.2487, 0.8224, 0.9988], ["O", "2a", 0, 0.769, 0.5799], ["O", "4b", 0.136, 0.728, 0.139], ["O", "4b", 0.1429, 0.359, 0.5447], ["O", "4b", 0.2212, 0.8697, 0.6428]], "relaxed_in": "r²SCAN", "starting_structure": "a guess, made by putting other elements into another crystal's structure, with its cell estimated from like compounds, by learned potentials and a fit to DFT's volumes"}, "values": {"filled_shells": {"Am 6d": {"electrons_per_atom": 0.7, "centre_eV": -7.11, "lower_mark_eV": -9.8, "upper_mark_eV": -4.3}, "Am 5f": {"electrons_per_atom": 7.0, "centre_eV": -0.16, "lower_mark_eV": -0.3, "upper_mark_eV": -0.1}, "B 2p": {"electrons_per_atom": 0.8, "centre_eV": -10.04, "lower_mark_eV": -11.6, "upper_mark_eV": -7.2}, "O 2p": {"electrons_per_atom": 4.1, "centre_eV": -7.54, "lower_mark_eV": -10.9, "upper_mark_eV": -5.5}}, "shares_within_0.3_eV_of_the_valence_band_top_percent": {"Am 5f": 98, "O 2p": 1, "Am 6d": 1}, "shares_within_0.3_eV_of_the_conduction_band_bottom_percent": {"Am 6d": 73, "O 2p": 4, "B 2p": 3, "the rest": 20}, "shares_of_the_highest_filled_state_percent": {"Am 5f": 96, "O 2p": 3, "the rest": 1}, "shares_of_the_lowest_empty_state_percent": {"Am 6d": 62, "O 2p": 2, "B 2p": 2, "the rest": 34}, "other_spins_edge_below_the_valence_band_top_eV": 5.02, "other_spins_edge_above_the_conduction_band_bottom_eV": 0.91, "top_and_bottom_have_opposite_spins": false}, "ground_state": {"method": "r²SCAN", "program": "our DFT code", "energy_above_hull_meV_per_atom": 0, "magnetic_order": "ferromagnetic", "kind_of_order_is_decided_in_this_method": false}, "notes_on_the_results": {"notes": ["What a shell has below the lowest energy that is counted, as in the 2s bands of N, O and F, is left out, so its count can be short. That limit may run through a band here, so the marks and centres of B 2p and O 2p may depend on it.", "The remaining notes are on the crystal's structure and ground state.", "The magnetic order is undecided, since the lowest states are too close to rank with confidence.", "The gap depends on the order: in r²SCAN and on the same k-points, another state, with opposed spins and no net moment, has a gap that is 0.35 eV wider."]}, "run_times": {"this_property": ["Our DFT code, r²SCAN single point with density of states (24 atoms, 108 k-points, 1,014-point k-mesh for the density of states, spin-polarised): 2.6 min on 16 vCPUs (Intel Xeon)."]}}